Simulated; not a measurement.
{"formula": "Sc7Ag2Te2", "space_group": "Imm2", "property": "relaxed structure and formation energy", "method": {"name": "r²SCAN", "program": "dft", "known_error": "On alloys and other crystals with few anions or none in our tests, it missed measured formation enthalpies by 0.05 eV per atom and volumes by 1.5% on average. Its competing phases and elements may have used any of our builds. Put on one zero, their energies agreed within 0.13 meV per atom in nine of ten, but about one magnetic run in fifty ended in another state."}, "notes": ["A learned potential took the relaxation's first steps, and DFT finished it. No distortion of lower symmetry was looked for, except any that an order of spins or orbitals brings, so the crystal may be unstable against one.", "The values with spin–orbit coupling rest on a further run, with no atom moved and the spins started along c. All the others leave it out.", "The hull is built from a list of measured and predicted phases of these elements, in the same method. Most of those were relaxed by a learned potential and then loosely by DFT, which in a few left the potential's cell as it was.", "In our tests the cohesive energies of 22 transition metals missed by 0.4 eV per atom on average, and a compound carries its elements' errors in proportion.", "The states at the Fermi level are averaged over about 0.1 eV.", "A label such as Sc1 counts that element's sites, in the structure's order.", "The formation energy is relative to hcp Sc (ferromagnetic in r²SCAN, unlike the real metal; the moments lower that metal by about 40 meV per Sc atom), fcc Ag and trigonal Te.", "Our list of phases has no other structure of this formula, so none was compared."], "caution": "Some of these results are doubtful; see the notes after them.", "values": {"formation_energy_eV_per_atom": -0.574, "energy_above_hull_meV_per_atom": 32, "cohesive_energy_eV_per_atom": 4.07, "band_gap_eV": 0.0, "states_at_fermi_level_per_eV_per_atom": 0.76, "unenhanced_sommerfeld_coefficient_mJ_per_K2_per_mol_of_atoms": 1.8, "density_g_per_cm3": 5.08, "volume_Å3_per_atom": 23.34, "magnetic_order": "ferromagnetic", "kind_of_order_is_decided_in_this_method": true, "net_moment_μB_per_formula_unit": 2.43, "formation_energy_with_spin_orbit_eV_per_atom": -0.572, "band_gap_with_spin_orbit_eV": 0.0, "states_at_fermi_level_with_spin_orbit_per_eV_per_atom": 0.76, "dimensions_of_bonding": 3, "is_polar": true, "nearest_neighbours_Å": {"Sc–Ag": 2.73, "Sc–Te": 2.93}, "neighbours": {"Sc1": "3 Te (1 at 3.06 and 2 at 3.07 Å), 2 Ag at 3.43 Å and 10 Sc (4 at 3.51, 4 at 3.58 and 2 at 3.89 Å)", "Sc2": "2 Ag at 2.83 Å, 3 Te (1 at 2.93 and 2 at 2.99 Å) and 7 Sc at 3.36 to 3.72 Å", "Sc3": "3 Ag (2 at 2.73 and 1 at 3.02 Å), 1 Te at 2.93 Å and 8 Sc at 3.36 to 3.51 Å", "Sc4": "3 Ag (2 at 2.85 and 1 at 3.47 Å), 2 Te at 2.95 Å and 8 Sc at 3.38 to 3.72 Å", "Ag": "9 Sc (7 at 2.73 to 3.02 and 2 at 3.43 to 3.47 Å)", "Te1": "7 Sc (2 at 2.93, 4 at 2.95 and 1 at 3.06 Å)", "Te2": "8 Sc (2 at 2.93, 4 at 2.99 and 2 at 3.07 Å)"}, "shortest_distances_of_other_pairs_Å": {"Ag–Ag": 3.89}, "lowest_mixture_of_other_formulas": [{"formula": "Sc2Te", "space_group": "Pnma", "share_of_atoms": 0.545, "formation_energy_eV_per_atom": -0.924, "structure_is_from": "the Materials Project"}, {"formula": "Sc2Ag", "space_group": "Fd-3m", "share_of_atoms": 0.273, "formation_energy_eV_per_atom": -0.195, "structure_is_from": "Alexandria"}, {"formula": "ScAg", "space_group": "Pm-3m", "share_of_atoms": 0.182, "formation_energy_eV_per_atom": -0.266, "structure_is_from": "the Materials Project"}], "energy_above_that_mixture_meV_per_atom": 32}, "structure": {"cell": {"a": 3.893, "b": 14.423, "c": 9.145}, "sites": [["Sc", "2a", 0, 0, 0], ["Sc", "4d", 0, 0.1245, 0.4124], ["Sc", "4d", 0, 0.3147, 0.6291], ["Sc", "4d", 0, 0.3581, 0.2586], ["Ag", "4d", 0, 0.2341, 0.9336], ["Te", "2a", 0, 0, 0.6658], ["Te", "2b", 0, 0.5, 0.7596]], "relaxed_in": "r²SCAN", "before_relaxation": {"source": "a guess, made by putting other elements into a structure that a learned potential had relaxed, and scaling its cell", "space_group": "Imm2", "cell": {"a": 3.893, "b": 14.51, "c": 9.09}, "sites": [["Sc", "2a", 0, 0, 0], ["Sc", "4d", 0, 0.1269, 0.4124], ["Sc", "4d", 0, 0.316, 0.6269], ["Sc", "4d", 0, 0.3573, 0.2591], ["Ag", "4d", 0, 0.2356, 0.9328], ["Te", "2a", 0, 0, 0.6627], ["Te", "2b", 0, 0.5, 0.7613]]}}, "notes_on_the_results": {"notes": ["Through its 1 to 3 Te, each Sc shares a face with 0 to 1 Sc, edges with 0 to 2 Sc, and corners with 7 to 16 Sc (Sc–Te–Sc 69 to 147°). That count leaves out Ag.", "DFT often gives a metal weak moments that the real one lacks, so this one's may not be real."]}, "run_times": {"relaxation_and_ground_state": ["The learned potential PET-MAD, first guess at the structure, which DFT may not use (11 atoms): 13 s on 4 vCPUs (AMD EPYC).", "r²SCAN single point, 6 runs (11 atoms): from 19 s (135 k-points, light settings) to 80 s (135 k-points, spin-polarised, light settings) on 4 vCPUs (AMD EPYC), summing to 5.6 min.", "r²SCAN single point, 4 runs (11 atoms): from 16 s (400 k-points) to 44 s (135 k-points, spin-polarised, light settings) on 16 vCPUs (AMD EPYC), summing to 2.2 min.", "r²SCAN relaxation, 2 runs (11 atoms, 5 steps): 18 s (144 k-points) and 29 s (160 k-points, spin-polarised) on 16 vCPUs (AMD EPYC).", "r²SCAN single point with band energies (11 atoms, 400 k-points, bands at 160 k-points, spin-polarised): 71 s on 16 vCPUs (AMD EPYC).", "r²SCAN single point with density of states (11 atoms, 96 k-points, 768-point k-mesh for the density of states, spin-polarised): 60 s on 16 vCPUs (Intel Xeon).", "r²SCAN+SOC single point with density of states (11 atoms, 96 k-points, 768-point k-mesh for the density of states): 1.7 min on 16 vCPUs (AMD EPYC).", "Together these used 2.2 vCPU-hours."]}}